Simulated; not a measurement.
{"film": "amorphous Zn₂SiO₄", "guest": "Y", "charge": "+3", "method": "Plane-wave PAW DFT in our DFT code, at Γ, in fixed periodic cells with one added atom of the guest. Many starts were proposed by a learned potential, and r²SCAN found every structure here, with a cutoff of 330 eV, coarse grids and a held total spin. Energies are single points at those structures, with a free spin and the program's search for lower electronic states, in r²SCAN, r²SCAN+rVV10 and PBEsol at 570 eV, and in HSE06 and DD-PBE0 at 510 eV. (The cutoffs are smooth, and the program's warnings quote their upper ends, 10% higher.) Another method may prefer another site, spin or path than r²SCAN's. DD-PBE0 is PBE0 with 1/ε∞ of exact exchange, here 0.32. A full shell with a wide gap was tested for a magnetic state only in r²SCAN. There is no spin–orbit coupling, and no thermal or zero-point term. A cell's highest filled and lowest empty Kohn–Sham levels are given where they lie at the guest, shifted for its images, which can put them outside the gap.", "cells": "The film is modelled by 5 periodic cells, with no surface, which were chosen from 8 for a low energy and a wide gap. They were quenched from the melt, with springs to keep hot anions from pairing: 5 by the learned potential NEP89, under 1 GPa, at a median of about 8 K/ps. The learned potential PET-MAD-S 1.6 then annealed each briefly and kept whichever of 320 or more local disturbances lowered it, and r²SCAN+rVV10 relaxed it to zero stress. This record uses 2 of them.", "check_against_measurements": "This film and charge haven't been checked. In the method's main check, which it missed, singly charged ions' barriers in SiO₂ and As₂Se₃ were about a quarter too low. Six looser comparisons were from 56% too low to 31% too high, and four disputed or doubtful measurements were missed by factors of 2 to 9.", "known_errors": "Cells' barriers scatter by a median 21% of their mean. A missed chain leaves a barrier too high, and a missed site too low. Searched twice as hard from another seed, 11 barriers under 2.8 eV moved by a mean of 7% (37% at worst). Higher ones are usually too high: 11 moved by a mean of 12% (39% at worst), mostly downwards. The RPA, at r²SCAN's structures, differed from 113 full shells' barriers by a mean of 4%, and VASP's r²SCAN from 14 barriers by 1%. In cells four times as large, 9 barriers at charge +1 moved by a mean of 1.4%, and 3 other saddles weren't found again. Real films have rarer and deeper traps, and other defects, than a few small cells do.", "film_alone": {"atoms_in_a_cell": {"O": 64, "Si": 16, "Zn": 32}, "density_g_per_cm3": 4.56, "r²SCAN_permittivity_at_Γ_as_a_median_of_three_cells": {"static": 9.92, "optical": 3.15}, "gap_at_Γ_eV": {"r²SCAN": 2.85, "r²SCAN+rVV10": 2.79, "PBEsol": 2.27, "HSE06": 4.15, "DD-PBE0": 5.62}}, "definitions": "A cell's barrier is the highest top on the lowest chain of hops found that takes the guest from its lowest site to a site at least 10 Å away, and counts from the lowest site. The search, in r²SCAN, pulled the guest from the low sites in many directions, ran elastic bands between some of them, converged the saddles that mattered, and relaxed to both sides of each. The other methods were run only at the first site and r²SCAN's one or two highest tops, so they can miss their own highest. It's that atom's own barrier, with no field and no other defect. The charge is the whole cell's, and the barrier has no correction for its images. The film's strain energy is that of its atoms as they stand, with the guest taken away, over the untouched film. Its lasting change compares the last site with the first, each emptied and relaxed. Two of the film's atoms count as bonded up to 0.33 Å over their covalent radii's sum, unless both are Si, Ge, B or P and they share two or more N, O or C neighbours. A bond is listed as broken or made only if their distance also changes by over 0.5 Å, and a metal's contacts with metals, Si or Ge aren't listed.", "this_charge's_mean_energy_over_the_stablest_at_mid-gap_eV": {"r²SCAN": 0.0, "HSE06": 0.0}, "mean_barrier_eV": {"r²SCAN": 3.53, "r²SCAN+rVV10": 3.54, "PBEsol": 3.32, "HSE06": 3.57, "DD-PBE0": 3.57}, "methods_spread_percent_of_r²SCAN's": 7, "methods_agree_on_the_cells'_order": true, "rates": {"about": "log₁₀ of the rate a second of such a move, from each method's mean barrier, with an assumed prefactor of 10¹³ a second, no field, and the film and the charge unchanged. An error of 0.2 eV is 1.5 powers of ten at 400 °C.", "100 °C": {"r²SCAN": -34.7, "r²SCAN+rVV10": -34.8, "PBEsol": -31.8, "HSE06": -35.2, "DD-PBE0": -35.2, "r²SCAN's_slowest_and_fastest_cells": [-38.0, -31.2]}, "400 °C": {"r²SCAN": -13.4, "r²SCAN+rVV10": -13.5, "PBEsol": -11.9, "HSE06": -13.7, "DD-PBE0": -13.7, "r²SCAN's_slowest_and_fastest_cells": [-15.3, -11.5]}}, "by_cell": {"cell 1": {"search": "5 paths that a learned potential proposed, 514 pulls (6 of them drawing together atoms of the film that had lost a bond) and 14 bands met 266 sites and 64 converged saddles, in 26,156 force calls, of which the last 7,831 gained little or nothing.", "barrier_eV": {"r²SCAN": 3.78, "r²SCAN+rVV10": 3.78, "PBEsol": 3.54, "HSE06": 3.8, "DD-PBE0": 3.83, "r²SCAN in VASP 6.6.1": 3.82}, "r²SCAN": {"lowest_site": {"film's_bonds_changed": {"broken": {"Zn–O": 26, "Si–O": 1}, "made": {"Zn–O": 23, "Si–O": 1}}, "neighbours_Å": "O 2.21, O 2.24, O 2.33, O 2.38, O 2.39, O 2.52, O 2.67", "guest's_Bader_charge_e": 2.33, "cell's_moment_μB": 0, "film's_strain_energy_eV": 4.29, "atoms_within_3.6_Å_of_the_guest_xyz": "O -1.10 -1.28 -1.43; O 0.85 -0.02 2.07; O 1.59 -1.67 -0.29; O -1.18 -1.54 1.38; O 2.20 0.75 -0.52; O -1.24 2.14 0.51; O -0.32 1.93 -1.82; Si 2.89 -0.75 -0.65; Zn 1.57 2.43 -1.55; Zn 0.66 -1.92 2.58; Si -1.46 2.80 -0.99; Si -2.63 -0.93 -1.91; Zn -1.30 -3.14 0.32; Si 1.58 1.14 2.92; O -3.47 -0.36 -0.60"}, "highest_top": {"distance_from_the_lowest_site_Å": 2.8, "film's_bonds_changed_since_then": {"broken": {"Zn–O": 18}, "made": {"Zn–O": 16}}, "neighbours_Å": "O 2.10, O 2.12, O 2.16, O 2.31, O 2.50", "guest's_Bader_charge_e": 2.28, "cell's_moment_μB": 0, "film's_strain_energy_eV": 6.83, "atoms_within_3.6_Å_of_the_guest_xyz": "O -2.00 0.62 -0.15; O 0.84 -0.97 1.68; O 1.34 1.05 -1.32; O 0.10 -1.34 -1.87; O 0.09 1.89 1.62; O 3.06 0.37 0.55; Zn 2.04 -1.67 -1.78; Si 2.94 0.91 -0.99; Si 1.58 -2.43 1.47; Zn -0.69 3.19 0.46; Zn 0.63 1.05 -3.13; O 2.08 -2.65 -0.05; Zn 2.24 0.19 2.52; O -2.36 -2.46 0.62; Si -3.12 1.30 0.81; Zn -2.95 0.12 -1.89; Zn -1.35 -2.33 2.33"}, "hops": [{"top_eV": 3.78, "neighbours_at_the_top_Å": "O 2.12, O 2.12, O 2.29, O 2.32, Zn 2.72, O 2.74, O 3.06", "next_site_eV": 2.05, "neighbours_there_Å": "O 2.10, O 2.17, O 2.18, O 2.23, O 2.49", "guest_moves_Å": 3.6, "film's_largest_move_Å": 3.7, "lesser_sites_passed": 4}, {"top_eV": 3.2, "top_is": "the highest point of a pull or a band, as no saddle converged", "neighbours_at_the_top_Å": "O 2.12, O 2.17, O 2.18, O 2.19, O 2.99, O 3.03", "next_site_eV": 2.19, "neighbours_there_Å": "O 2.15, O 2.16, O 2.20, O 2.21, O 2.56, O 3.07", "guest_moves_Å": 0.1, "film's_largest_move_Å": 0.8, "lesser_sites_passed": 1}, {"top_eV": 3.78, "neighbours_at_the_top_Å": "O 2.10, O 2.12, O 2.16, O 2.31, O 2.50", "next_site_eV": 2.33, "neighbours_there_Å": "O 2.17, O 2.17, O 2.17, O 2.35, O 2.40", "guest_moves_Å": 2.9, "film's_largest_move_Å": 2.8}, {"top_eV": 3.53, "neighbours_at_the_top_Å": "O 2.15, O 2.17, O 2.23, O 2.27, O 2.47", "next_site_eV": 1.57, "neighbours_there_Å": "O 2.20, O 2.22, O 2.30, O 2.33, O 2.35, O 2.65, O 2.96, O 2.98", "guest_moves_Å": 4.5, "film's_largest_move_Å": 1.9, "lesser_sites_passed": 2}, {"top_eV": 2.96, "neighbours_at_the_top_Å": "O 2.15, O 2.21, O 2.26, O 2.30, O 2.45, O 2.48", "next_site_eV": 1.55, "neighbours_there_Å": "O 2.15, O 2.24, O 2.24, O 2.35, O 2.47, O 2.48, O 2.82", "guest_moves_Å": 0.5, "film's_largest_move_Å": 2.4, "lesser_sites_passed": 4}, {"top_eV": 2.82, "neighbours_at_the_top_Å": "O 2.23, O 2.25, O 2.27, O 2.29, O 2.46, O 2.49, O 2.97", "next_site_eV": 2.36, "neighbours_there_Å": "O 2.19, O 2.20, O 2.34, O 2.38, O 2.43, O 2.45, O 2.94", "guest_moves_Å": 4.1, "film's_largest_move_Å": 2.6, "lesser_sites_passed": 8}], "film's_bonds_changed_at_the_end": {"broken": {"Zn–O": 19}, "made": {"Zn–O": 24}}, "lasting_change_in_the_film_eV": 0.71}}, "cell 2": {"search": "6 paths that a learned potential proposed, 353 pulls and 22 bands met 193 sites and 44 converged saddles, in 18,231 force calls, of which the last 2,052 gained little or nothing.", "barrier_eV": {"r²SCAN": 3.27, "r²SCAN+rVV10": 3.29, "PBEsol": 3.09, "HSE06": 3.34, "DD-PBE0": 3.31}, "r²SCAN": {"lowest_site": {"film's_bonds_changed": {"broken": {"Zn–O": 37}, "made": {"Zn–O": 31}}, "neighbours_Å": "O 2.21, O 2.22, O 2.26, O 2.30, O 2.33, O 2.54, O 2.90", "guest's_Bader_charge_e": 2.32, "cell's_moment_μB": 0, "film's_strain_energy_eV": 4.78, "atoms_within_3.6_Å_of_the_guest_xyz": "O 1.75 -1.31 0.28; O -0.11 2.06 -0.81; O -0.45 -1.75 1.36; O -0.56 -1.48 -1.67; O -2.29 0.33 0.33; O 0.82 1.25 2.06; O 1.40 -0.16 -2.54; Si 1.06 -2.41 1.30; Zn -2.02 2.20 -0.19; Si -0.03 -0.82 -3.05; Zn 1.03 -0.25 3.38"}, "highest_top": {"distance_from_the_lowest_site_Å": 3.9, "film's_bonds_changed_since_then": {"broken": {"Zn–O": 22}, "made": {"Zn–O": 21}}, "neighbours_Å": "O 2.10, O 2.14, O 2.21, O 2.30, O 2.59, O 2.72", "guest's_Bader_charge_e": 2.29, "cell's_moment_μB": 0, "film's_strain_energy_eV": 6.0, "atoms_within_3.6_Å_of_the_guest_xyz": "O -0.53 1.82 0.91; O 0.45 -1.48 1.48; O 1.32 0.47 -1.71; O 0.36 -1.82 -1.37; O -2.19 -0.07 1.38; O -1.28 1.14 -2.11; Si -1.58 1.31 2.04; Si 1.40 -1.01 -2.40; Zn 1.20 -2.76 0.17; Zn 0.52 2.26 -2.08; O 3.18 -0.25 0.53; O -2.27 -2.59 -0.07; Zn -1.32 -2.78 -1.76"}, "hops": [{"top_eV": 2.39, "top_is": "the highest point of a pull or a band, as no saddle converged", "neighbours_at_the_top_Å": "O 2.08, O 2.15, O 2.38, O 2.40, O 2.71, O 2.99", "next_site_eV": 0.31, "neighbours_there_Å": "O 2.23, O 2.23, O 2.31, O 2.33, O 2.39, O 2.44, O 3.02", "guest_moves_Å": 0.1, "film's_largest_move_Å": 1.1}, {"top_eV": 2.83, "neighbours_at_the_top_Å": "O 2.12, O 2.12, O 2.20, O 2.41, O 3.10", "next_site_eV": 0.84, "neighbours_there_Å": "O 2.27, O 2.30, O 2.31, O 2.37, O 2.38, O 2.43, O 2.45", "guest_moves_Å": 2.5, "film's_largest_move_Å": 2.5, "lesser_sites_passed": 5}, {"top_eV": 3.27, "neighbours_at_the_top_Å": "O 2.10, O 2.14, O 2.21, O 2.30, O 2.59, O 2.72", "next_site_eV": 0.38, "neighbours_there_Å": "O 2.19, O 2.23, O 2.32, O 2.36, O 2.40, O 2.51, O 2.56", "guest_moves_Å": 3.7, "film's_largest_move_Å": 3.3, "lesser_sites_passed": 5}, {"top_eV": 2.08, "top_is": "the highest point of a pull or a band, as no saddle converged", "neighbours_at_the_top_Å": "O 2.16, O 2.20, O 2.26, O 2.40, O 2.46, O 2.47, O 2.67", "next_site_eV": 0.82, "neighbours_there_Å": "O 2.06, O 2.23, O 2.24, O 2.27, O 2.35, O 3.11", "guest_moves_Å": 1.9, "film's_largest_move_Å": 1.6}, {"top_eV": 2.63, "neighbours_at_the_top_Å": "O 2.17, O 2.20, O 2.23, O 2.32, O 2.47, O 2.50, O 3.00", "next_site_eV": 0.54, "neighbours_there_Å": "O 2.20, O 2.21, O 2.23, O 2.26, O 2.41, O 2.46", "guest_moves_Å": 4.6, "film's_largest_move_Å": 3.9, "lesser_sites_passed": 8}, {"top_eV": 2.08, "neighbours_at_the_top_Å": "O 2.17, O 2.19, O 2.32, O 2.35, O 2.38, O 2.66, O 2.85", "next_site_eV": 1.96, "neighbours_there_Å": "O 2.17, O 2.19, O 2.32, O 2.34, O 2.45, O 2.56, O 2.74", "guest_moves_Å": 1.7, "film's_largest_move_Å": 1.4}], "film's_bonds_changed_at_the_end": {"broken": {"Zn–O": 32}, "made": {"Zn–O": 37}}, "lasting_change_in_the_film_eV": 0.82}}}, "doubts": ["Some of these results are doubtful; see the notes after them."], "notes_on_the_results": {"doubts": ["In cell 2 the guest leaves the film damaged, so a lower way probably exists, which may be a collective one."]}, "run_times": ["further relaxations at one charge, in r²SCAN at the searches' cutoff, in our DFT code, 2 runs (113 atoms): 79 to 92 s each on one H100.", "a stretch of the search for hops, in r²SCAN at the searches' cutoff, in our DFT code, 4 runs (113 atoms): 317 to 2,598 s each on one H100.", "searches for saddles and their ends with a learned potential, and not DFT, 4 runs (113 atoms): 396 to 838 s each on one shared H100.", "saddles from proposed paths, in r²SCAN at the searches' cutoff, in our DFT code, 2 runs (113 atoms): 138 to 149 s each on one H100.", "single points in r²SCAN, with the search for lower states, in our DFT code, 8 runs (112 to 113 atoms): 116 to 729 s each on 8 vCPUs (AMD EPYC 9755).", "single points in r²SCAN, then r²SCAN+rVV10, then PBEsol, with the search for lower states, in our DFT code, 5 runs (113 atoms): 147 to 185 s each on 8 vCPUs (AMD EPYC 9755).", "single points in HSE06, then DD-PBE0, with the search for lower states, in our DFT code, 5 runs (113 atoms): 16 to 20 s each on one H100.", "relaxations of the film with the guest taken out, in r²SCAN at the searches' cutoff, in our DFT code, 2 runs (112 atoms): 723 to 871 s each on 4 vCPUs (AMD EPYC 9755).", "bands that could complete a lower chain, in r²SCAN at the searches' cutoff, in our DFT code (113 atoms): 55 s on one H100."]}